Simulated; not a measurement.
{"material": "amorphous SiO₂/largely crystalline HfO₂ with an oxide layer of 50% B and 50% Dy", "family": "dipole layers between amorphous silica and largely crystalline hafnia", "design": {"dopant": "B", "codopant": "Dy", "share": 50}, "added_cations_1e14_per_cm2": {"B": 3.63, "Dy": 3.63}, "method": "Learned potentials made this structure. NEP89 quenched the two films, and PET-MAD relaxed them, and then, with every mass set to 25 u, melted the middle of the stack at 5000 K, held it at 3200 K for 4.5 ps, cooled it to 1400 K in 9 ps and then to 100 K, and relaxed it. r²SCAN in our DFT code at 500 eV (PAW, Γ point, dipole correction) then relaxed it for up to 12 steps, towards 0.12 eV/Å. Atoms tagged 0 stayed where the potentials put them, and those tagged 2 moved as one body. The undoped stacks' and crystalline oxides' values were calculated beforehand in our DFT code, with the same PAW files. A threshold shift is the vacuum step of a blank, which is the same stack with a layer of HfO₂, less this stack's. The learned potential is poor for open 4f shells, so it melted Y in place of Dy, and only the DFT relaxation tells the two apart. There Dy is trivalent, with its 4f electrons held in the core, so their levels are left out of the gap.", "check_against_measurements": "This method missed its check: for six elements, differences between mean shifts were 0.32 V off, where 0.25 was allowed and predicting no change gives 0.44. That supports a large change's direction, and not its size. The other quantities are unchecked. No measured shift was compared for B. Measured with Dy alone, in other stacks: about −0.25 V from a 1 nm cap, of which an unknown share reached the interface (Van Elshocht et al., Journal of Vacuum Science and Technology B 27, 209, 2009).", "limits": "There is no silicon channel, gate metal or fixed charge, and the layer was put at the interface by hand. The potentials have no explicit long-range electrostatics. PET-MAD's energies favour large dipoles more than r²SCAN's do, so it probably exaggerates differences between layers. The slab's free faces can set its gap. The melt's height is fixed by an assumed volume for each oxide, which the added thickness mostly repeats.", "note": "This is one small glass. Its step scatters from glass to glass by 0.6 to 1.2 V, depending on the layer, so only the mean of many is a prediction. A state's shares are as our DFT code divides it among the atoms, and another division would give other shares.", "caution": "Some of these results are doubtful; see the notes after them.", "zero_of_the_shifts": "The blank only adds HfO₂ to HfO₂, which should shift nothing, yet its vacuum step lies 0.26 ± 0.05 V from that of the stack with no layer, for an unknown cause. So the zero of these shifts is unsure by about that much, and those from the blank were mostly more negative than the measured ones.", "threshold_shift_of_all_cells_V": {"mean": -0.361, "standard_error": 0.077, "cells": 128, "mean_from_the_stack_with_no_layer": -0.097}, "r2SCAN": {"vacuum_step_hafnia_less_silica_eV": -1.333, "slab_gap_eV": 4.267, "highest_filled_state_shares": {"Si": 0.0, "O": 0.94, "Hf": 0.05, "B": 0.0, "Dy": 0.0}, "lowest_empty_state_shares": {"Si": 0.0, "O": 0.39, "Hf": 0.61, "B": 0.0, "Dy": 0.0}, "threshold_shift_V": -0.759, "largest_force_left_eV_per_angstrom": 0.117, "dopants": {"B": {"effective_coordination_number": 2.96, "oxygen_bond_angstrom": 1.373, "share_of_its_oxygens_on_Si": 0.27, "share_of_its_oxygens_on_Hf": 0.36}, "Dy": {"effective_coordination_number": 5.54, "oxygen_bond_angstrom": 2.288, "share_of_its_oxygens_on_Si": 0.3, "share_of_its_oxygens_on_Hf": 0.6}}, "Si_O_Si_bridges": 44, "oxygens_on_one_Si": 8, "O_O_bonds": 0}, "structure_from_the_learned_potentials": {"cell_angstrom": [10.5, 10.5, 29.0], "elements": "Si O Si Si Si O O O O Si O O Si O O O O O Si O O Si O O Si Si O Si O Si O O O O Si O O Si O Si O O O Si Si O Si Si Si O Si O O O Si O O O O O O O O Si O O O O O Si O O O Hf Hf Hf Hf Hf Hf O Hf O Hf O O O O O Hf Hf O O O O Hf O O O Hf O O O O O Hf O O O O Hf Hf Hf Hf O O O O O O O O Hf O Hf O O O Hf O O O O Hf O O O O Hf O Hf O O Hf O O O O O O O B Dy O O O O O O B B Dy Dy Dy B", "tags": "11110110001110111110001100100110001001000111100100111100011001000011011112122121111121212221122221111212121121221211221111211221112211222222122211111111111111111111", "positions_angstrom": [[9.418, 8.196, 11.811], [10.259, 1.646, 14.267], [7.871, 10.344, 10.9], [2.69, 7.906, 9.335], [8.864, 7.868, 6.403], [0.201, 3.46, 12.402], [0.685, 5.608, 10.97], [5.533, 2.681, 6.74], [7.373, 4.471, 6.1], [2.384, 2.802, 8.956], [1.021, 6.036, 16.809], [9.208, 4.038, 10.328], [5.142, 4.196, 11.724], [10.433, 10.126, 8.631], [3.258, 9.39, 9.202], [8.607, 0.898, 9.88], [9.508, 7.767, 10.248], [3.124, 1.578, 9.68], [8.087, 7.643, 9.467], [9.747, 3.645, 5.452], [7.304, 3.575, 8.544], [9.928, 2.061, 5.832], [6.52, 4.531, 12.493], [0.394, 8.023, 12.41], [4.35, 5.27, 8.86], [6.373, 3.944, 7.251], [2.377, 7.604, 10.888], [0.784, 9.171, 7.619], [3.167, 4.187, 8.741], [3.327, 5.847, 13.721], [0.45, 4.129, 15.014], [6.188, 0.344, 5.722], [8.029, 0.079, 7.567], [1.421, 7.861, 8.305], [0.214, 4.045, 10.912], [2.064, 2.247, 7.493], [4.922, 0.519, 8.074], [5.312, 1.042, 12.037], [10.311, 8.581, 6.482], [8.949, 4.845, 6.233], [3.718, 6.763, 8.94], [1.871, 6.201, 13.179], [8.946, 9.715, 11.964], [8.417, 4.662, 9.086], [4.043, 0.272, 9.424], [1.906, 10.106, 6.936], [2.13, 1.106, 6.359], [0.683, 2.908, 13.846], [5.07, 1.144, 6.574], [5.334, 5.141, 7.592], [1.608, 4.732, 16.003], [8.465, 7.09, 12.553], [4.774, 0.085, 10.83], [7.679, 6.053, 9.585], [7.746, 10.481, 5.961], [3.649, 1.097, 5.776], [9.071, 6.394, 5.728], [5.09, 4.919, 10.278], [5.022, 2.605, 11.608], [9.815, 1.931, 7.461], [0.899, 1.515, 5.361], [0.64, 8.813, 17.766], [9.45, 4.824, 7.79], [9.256, 0.728, 8.4], [8.181, 7.773, 7.888], [7.981, 8.925, 5.522], [4.005, 4.856, 12.678], [6.906, 0.706, 11.848], [8.751, 1.072, 5.244], [1.33, 6.827, 11.806], [7.29, 8.962, 10.106], [1.112, 3.172, 9.891], [1.928, 8.892, 19.902], [7.082, 9.108, 23.327], [5.514, 7.466, 18.291], [8.832, 6.524, 22.228], [5.33, 1.272, 22.225], [3.26, 4.8, 19.691], [5.33, 6.522, 22.229], [9.793, 6.604, 14.49], [7.285, 5.07, 19.629], [8.84, 6.287, 20.086], [8.614, 2.381, 18.622], [4.962, 7.24, 16.289], [1.829, 10.403, 23.696], [7.191, 0.859, 18.15], [0.085, 5.116, 21.749], [1.67, 6.237, 19.913], [0.081, 9.111, 23.328], [1.83, 6.522, 22.232], [0.077, 10.365, 21.744], [9.328, 4.485, 18.019], [1.954, 0.952, 20.013], [3.579, 10.36, 21.741], [0.081, 3.859, 23.33], [7.082, 2.385, 21.938], [1.828, 2.709, 23.753], [5.444, 6.092, 20.035], [1.99, 1.988, 18.191], [5.589, 8.9, 19.814], [9.028, 8.989, 19.657], [8.832, 7.96, 23.755], [3.659, 5.968, 18.124], [5.33, 10.401, 23.698], [7.334, 9.971, 19.636], [0.082, 7.641, 21.937], [1.541, 1.045, 16.317], [6.753, 3.339, 18.688], [8.829, 10.402, 23.702], [3.71, 10.025, 19.688], [8.832, 1.273, 22.227], [3.581, 9.108, 23.326], [0.193, 9.995, 19.577], [1.83, 7.962, 23.756], [5.265, 0.977, 20.088], [10.475, 1.222, 18.262], [7.083, 10.358, 21.742], [3.58, 7.635, 21.94], [2.65, 7.957, 15.939], [8.794, 0.987, 20.151], [3.791, 8.58, 18.235], [5.41, 1.867, 18.195], [0.08, 2.393, 21.935], [9.995, 0.982, 16.105], [1.514, 3.678, 19.477], [7.082, 7.635, 21.938], [8.828, 5.151, 23.699], [2.116, 7.56, 18.268], [4.962, 2.54, 16.318], [3.648, 0.741, 17.979], [5.331, 2.709, 23.752], [3.577, 5.108, 21.746], [10.377, 4.935, 19.671], [7.153, 8.718, 17.709], [7.078, 5.109, 21.744], [3.58, 2.386, 21.938], [5.329, 5.15, 23.702], [3.579, 3.857, 23.329], [8.832, 2.71, 23.755], [1.828, 1.274, 22.224], [8.391, 4.998, 13.754], [5.331, 7.96, 23.752], [7.081, 3.857, 23.327], [1.83, 5.152, 23.708], [4.096, 7.193, 14.141], [2.22, 3.584, 16.924], [8.874, 3.659, 20.236], [9.013, 9.651, 16.27], [4.71, 0.745, 13.478], [4.058, 3.265, 18.829], [3.885, 7.543, 15.504], [4.924, 4.741, 16.577], [3.035, 5.105, 15.173], [6.687, 5.782, 17.739], [2.245, 2.599, 13.865], [6.458, 4.761, 14.96], [8.843, 7.358, 16.72], [8.816, 2.449, 16.565], [7.014, 4.737, 13.725], [8.301, 8.585, 16.928], [3.473, 1.447, 15.092], [8.585, 5.222, 16.141], [0.323, 8.013, 15.733], [8.921, 6.266, 13.547]]}, "structure_after_r2SCAN": {"cell_angstrom": [10.5, 10.5, 29.0], "elements": "Si O Si Si Si O O O O Si O O Si O O O O O Si O O Si O O Si Si O Si O Si O O O O Si O O Si O Si O O O Si Si O Si Si Si O Si O O O Si O O O O O O O O Si O O O O O Si O O O Hf Hf Hf Hf Hf Hf O Hf O Hf O O O O O Hf Hf O O O O Hf O O O Hf O O O O O Hf O O O O Hf Hf Hf Hf O O O O O O O O Hf O Hf O O O Hf O O O O Hf O O O O Hf O Hf O O Hf O O O O O O O B Dy O O O O O O B B Dy Dy Dy B", "tags": "11110110001110111110001100100110001001000111100100111100011001000011011112122121111121212221122221111212121121221211221111211221112211222222122211111111111111111111", "positions_angstrom": [[9.507, 8.121, 11.843], [10.679, 1.302, 14.177], [7.983, 10.297, 10.905], [2.682, 7.897, 9.346], [8.864, 7.868, 6.403], [0.315, 3.227, 12.397], [0.764, 5.506, 11.226], [5.533, 2.681, 6.74], [7.373, 4.471, 6.1], [2.384, 2.802, 8.956], [1.506, 5.614, 16.8], [9.252, 4.053, 10.362], [5.241, 4.141, 11.634], [10.433, 10.126, 8.631], [3.228, 9.394, 9.247], [8.661, 0.896, 9.893], [9.583, 7.684, 10.272], [3.126, 1.574, 9.69], [8.158, 7.61, 9.473], [9.747, 3.645, 5.452], [7.304, 3.575, 8.544], [9.928, 2.061, 5.832], [6.607, 4.542, 12.382], [0.476, 7.974, 12.479], [4.35, 5.27, 8.86], [6.373, 3.944, 7.251], [2.388, 7.542, 10.892], [0.784, 9.171, 7.619], [3.167, 4.187, 8.741], [3.584, 5.753, 13.663], [0.796, 3.826, 14.989], [6.188, 0.344, 5.722], [8.029, 0.079, 7.567], [1.421, 7.861, 8.305], [0.251, 3.971, 10.977], [2.064, 2.247, 7.493], [4.922, 0.519, 8.074], [5.44, 0.973, 11.967], [10.311, 8.581, 6.482], [8.949, 4.845, 6.233], [3.718, 6.763, 8.94], [2.117, 6.348, 13.334], [9.06, 9.651, 11.95], [8.442, 4.64, 9.099], [4.044, 0.27, 9.414], [1.906, 10.106, 6.936], [2.13, 1.106, 6.359], [0.985, 2.641, 13.753], [5.07, 1.144, 6.574], [5.334, 5.141, 7.592], [2.053, 4.355, 15.912], [8.592, 7.013, 12.618], [4.894, 0.068, 10.739], [7.716, 6.035, 9.589], [7.746, 10.481, 5.961], [3.649, 1.097, 5.776], [9.071, 6.394, 5.728], [5.18, 4.857, 10.193], [5.16, 2.546, 11.584], [9.815, 1.931, 7.461], [0.899, 1.515, 5.361], [1.16, 8.444, 17.665], [9.45, 4.824, 7.79], [9.256, 0.728, 8.4], [8.181, 7.773, 7.888], [7.981, 8.925, 5.522], [4.011, 4.806, 12.461], [7.029, 0.656, 11.854], [8.751, 1.072, 5.244], [1.442, 6.786, 11.925], [7.387, 8.931, 10.118], [1.11, 3.178, 9.868], [2.484, 8.533, 19.8], [7.676, 8.688, 23.208], [6.047, 7.095, 18.177], [9.426, 6.104, 22.11], [5.923, 0.853, 22.107], [3.855, 4.462, 19.577], [5.924, 6.102, 22.111], [10.032, 6.314, 14.415], [7.87, 4.681, 19.492], [9.424, 5.897, 19.982], [9.166, 1.995, 18.534], [5.476, 6.921, 16.192], [2.422, 9.983, 23.578], [7.746, 0.474, 18.02], [0.679, 4.696, 21.63], [2.25, 5.857, 19.831], [0.675, 8.691, 23.209], [2.424, 6.103, 22.114], [0.671, 9.945, 21.625], [9.756, 4.15, 17.937], [2.511, 0.592, 19.897], [4.172, 9.94, 21.623], [0.675, 3.439, 23.211], [7.676, 1.966, 21.819], [2.422, 2.289, 23.635], [6.007, 5.686, 19.913], [2.485, 1.603, 18.083], [6.14, 8.508, 19.715], [9.565, 8.588, 19.55], [9.426, 7.54, 23.636], [4.186, 5.654, 18.024], [5.924, 9.981, 23.58], [7.873, 9.584, 19.512], [0.676, 7.221, 21.819], [2.009, 0.678, 16.185], [7.327, 2.917, 18.677], [9.422, 9.982, 23.584], [4.271, 9.676, 19.566], [9.426, 0.853, 22.109], [4.175, 8.689, 23.208], [0.718, 9.598, 19.464], [2.424, 7.543, 23.638], [5.841, 0.592, 19.951], [11.014, 0.822, 18.145], [7.676, 9.939, 21.624], [4.174, 7.215, 21.822], [3.133, 7.573, 15.941], [9.372, 0.573, 20.032], [4.346, 8.248, 18.129], [5.972, 1.511, 18.044], [0.674, 1.973, 21.816], [10.471, 0.578, 15.995], [2.1, 3.329, 19.249], [7.675, 7.216, 21.82], [9.421, 4.731, 23.581], [2.661, 7.229, 18.178], [5.522, 2.188, 16.196], [4.171, 0.432, 17.875], [5.924, 2.289, 23.633], [4.171, 4.688, 21.628], [10.945, 4.574, 19.532], [7.691, 8.324, 17.607], [7.672, 4.69, 21.625], [4.174, 1.966, 21.82], [5.922, 4.73, 23.583], [4.173, 3.437, 23.211], [9.426, 2.29, 23.637], [2.422, 0.855, 22.106], [8.585, 4.803, 13.59], [5.925, 7.54, 23.634], [7.675, 3.437, 23.209], [2.424, 4.732, 23.59], [4.533, 6.973, 14.077], [2.82, 3.161, 16.674], [9.512, 3.26, 20.135], [9.546, 9.201, 16.148], [4.859, 0.567, 13.375], [4.698, 3.01, 18.63], [4.376, 7.24, 15.463], [5.308, 4.363, 16.495], [3.396, 4.864, 15.039], [7.175, 5.359, 17.591], [2.559, 2.437, 13.705], [6.702, 4.441, 14.828], [9.41, 6.932, 16.741], [9.365, 2.078, 16.486], [7.204, 4.568, 13.591], [8.852, 8.164, 16.854], [3.808, 1.334, 15.022], [8.955, 4.867, 16.052], [0.81, 7.56, 15.636], [9.106, 6.083, 13.491]]}, "notes_on_the_results": {"known_limit": "Where our DFT code holds a lanthanide's 4f shell in the core, it uses pslibrary's PAW files with an added f projector. That projector was set by agreement with VASP, so a repeat in VASP isn't wholly independent. "}, "run_times": ["melt and quench of 2 cells with the learned potential PET-MAD, 64 runs (164 atoms): 2,063 to 5,415 s each on 4 vCPUs (AMD EPYC, Intel Xeon).", "r²SCAN relaxation in our DFT code, 128 runs (164 atoms): 121 to 945 s each on 16 vCPUs (AMD EPYC, Intel Xeon).", "HSE06 single point in our DFT code, 4 runs (164 atoms): 488 to 1,310 s each on 16 vCPUs (AMD EPYC, Intel Xeon)."]}